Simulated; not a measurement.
{"property": "core-level binding energies and their shifts (XPS)", "surface": "bare Ta(110)", "species": "HCl (hydrogen chloride), after a reaction on the surface. It is split into Cl (bonded to the surface's Ta) and H (bonded to the surface's Ta). Within the adsorbate 1 Cl–H bond opened.", "structure_from": "r²SCAN+rVV10 in our DFT code relaxed it, after a search with a learned potential. That search was for the whole adsorbate and met this product on the way, so other products may lie lower, and the barrier to it wasn't calculated. In that functional it lies at -3.97 eV from the clean slab and the free adsorbate.", "series": ["Core levels of the products of the adsorption of the hydrides of Si, P, S and Cl on bare Ta(110), changing the element", "Core levels of the products of the adsorption of the hydrogen halides on bare Ta(110), changing the halogen", "Core levels of the products of the adsorption of chlorinating gases on bare Ta(110), changing the gas", "Core levels of the products of the adsorption of HCl on the close-packed faces of bare metals, changing the metal"], "slab": "The slab was cut from the bulk crystal, with 4 atomic layers. The lowest 2 are held at the bulk's places. Here its cell has 64 Ta, Cl and H in all, on 1.23 nm², which makes 0.81 of the added species per nm².", "definition": "A binding energy is the energy that takes one electron out of that atom's core shell, with the other electrons relaxed and the nuclei held, as in the main line of an X-ray photoelectron spectrum (XPS). It counts from the Fermi level. For a shift from a gas, the clean face's work function is added. A shift is this line less the other, so that a positive one is a higher binding energy. Its initial-state part is the change in the depth of the shell's Kohn–Sham level without a hole, and its final-state part is the rest, which is negative where the hole is better screened. Satellites, multiplets and vibrations are left out.", "method": "Plane-wave PAW DFT in VASP 6.6.1, in r²SCAN, RPBE and PBEsol, all on that one structure, with a cutoff of 450 eV, real-space projectors, Gaussian smearing of 0.15 eV, a shifted 3×3 mesh, and the Coulomb kernel cut off across the vacuum. The PAW files are Ta_pv, Cl_GW and H. Each energy is the difference of two self-consistent total energies, with and without the hole (ΔSCF). The hole is spherical and has no spin, and the rest of the core is frozen. The runs have no spin. The electron goes to the Fermi level. Our own classical correction, for a charge and its mirror image with the calculated dipole, takes out the repulsion of the hole's periodic images. Charges are Bader's, from critic2, and count the hole's own. They're only a rough guide to a shift, since a hole makes its atom's basin swell, and the border between two atoms of one element moves easily. So a species' gain of Bader electrons overstates what the hole draws from the slab, most of all where its atom is bonded to the surface. A bond here is a distance within about 0.4 Å of the sum of two covalent radii.", "scale": "The calculation gives only differences, so each functional is made to match one measured line of each element, which no shift depends on: Cl 2p3/2 at 207.39 eV in HCl gas (as given by Beach, 1985); Ta 4f7/2 at 21.6 eV from the Fermi level in tantalum (as given by the X-Ray Data Booklet).", "known_errors": "Our lab check was on faces of metals, clean and with atoms or small molecules. r²SCAN missed 19 measured shifts of the substrate's own top atoms by 0.07 eV on average, or 20% of their mean size (RPBE by 0.06 eV and PBEsol by 0.06 eV), and by 0.1 at most, and had the right sign in 15 of the 15 of 0.2 eV or more. It missed 34 binding energies by 0.20 eV on average, or 0.05% (RPBE by 0.26 eV and PBEsol by 0.27 eV), and by 0.7 at most. In a change of those from one species or surface to another it missed by 0.29 eV, or 23% of the changes' mean size. That met our own marks. On the molecules by which we chose the PAW files, r²SCAN's shifts differed on average from those of all-electron PySCF, whose whole core relaxes, by 0.09 eV for Cl (3%; 7 molecules; 0.03 eV in the final-state part alone) and 0.19 eV for Ta (6%; 3 molecules; 0.07 eV in the final-state part alone). In tests on Al, Cu or Ru, a line moved by 0.02 eV on average and 0.07 at most with the holes twice as far apart, at the same coverage (6 holes, in PBEsol); by 0.01 eV on average and 0.02 at most with a finer k-mesh (6 holes, in PBEsol); by 0.04 eV on average and 0.14 at most with a cutoff of 600 eV and exact projectors (6 holes, in r²SCAN). At the top of a tall species the holes' distance moved one by 0.11 eV. No thicker slab of a metal was tested. No shift of a surface species from a free molecule was checked against measurements, and such a one also has the error of the face's vacuum level. The lines are for this coverage, and include the field of the species in the other cells. In three PBEsol tests outside metals, a quarter of the coverage moved a line by 0.14 to 0.37 eV, or 14 to 27% of the species' change to the vacuum level. A line also depends on its structure: bonds 0.02 Å shorter moved one molecule's Hf 4f by 0.22 eV.", "substrate": {"about": "Its own lines are of a hole in a supercell of 64 atoms of the bulk crystal, at the slab's calculated lattice. The scales' crystals have lattices of their own, so even a pure metal's line can differ a little from the one that sets its scale.", "binding_energy_eV": {"Ta 4f7/2": {"r²SCAN": 21.57, "RPBE": 21.57, "PBEsol": 21.57}}, "clean_face's_work_function_eV": {"r²SCAN": 4.89, "RPBE": 4.66, "PBEsol": 4.88}, "work_function_with_the_species_in_r²SCAN_eV": 4.74}, "lines": [{"line": "Cl 2p3/2", "atom": "Cl1", "which_is": "Cl, bonded to 3 Ta of the surface", "atoms_like_it_with_itself": 1, "bond_lengths_ang": {"surface Ta": [2.53, 2.54, 2.7]}, "height_over_the_clean_face's_outermost_heavy_atom_ang": 1.8, "binding_energy_eV": {"r²SCAN": 199.79, "RPBE": 199.8, "PBEsol": 199.82}, "shifts": [{"from": "free HCl's Cl bonded to H", "eV": {"r²SCAN": -2.71, "RPBE": -2.93, "PBEsol": -2.69}, "initial-state_part_in_r²SCAN_eV": 1.55, "final-state_part_in_r²SCAN_eV": -4.26}], "in_r²SCAN": {"bader_charge_without_and_with_the_hole_e": [-0.72, -0.17], "species'_gain_of_bader_electrons_with_the_hole": 0.45, "correction_for_the_hole's_images_already_included_eV": 0.0}}, {"line": "Ta 4f7/2", "atom": "Ta2", "which_is": "surface Ta bonded to H and 10 Ta, and to Cl of the species", "atoms_like_it_with_itself": 1, "bond_lengths_ang": {"H": [2.03], "Ta": "2.81 to 3.30", "species Cl": [2.7]}, "height_over_the_clean_face's_outermost_heavy_atom_ang": 0.1, "binding_energy_eV": {"r²SCAN": 22.18, "RPBE": 22.15, "PBEsol": 22.15}, "shifts": [{"from": "the substrate's own line", "eV": {"r²SCAN": 0.62, "RPBE": 0.58, "PBEsol": 0.59}, "initial-state_part_in_r²SCAN_eV": 0.72, "final-state_part_in_r²SCAN_eV": -0.1}], "in_r²SCAN": {"bader_charge_without_and_with_the_hole_e": [0.3, -0.4], "correction_for_the_hole's_images_already_included_eV": 0.0}}, {"line": "Ta 4f7/2", "atom": "Ta3", "which_is": "surface Ta bonded to H and 10 Ta", "atoms_like_it_with_itself": 2, "bond_lengths_ang": {"H": [2.01], "Ta": "2.76 to 3.33"}, "height_over_the_clean_face's_outermost_heavy_atom_ang": 0.0, "binding_energy_eV": {"r²SCAN": 21.92, "RPBE": 21.9, "PBEsol": 21.9}, "shifts": [{"from": "the substrate's own line", "eV": {"r²SCAN": 0.35, "RPBE": 0.33, "PBEsol": 0.34}, "initial-state_part_in_r²SCAN_eV": 0.44, "final-state_part_in_r²SCAN_eV": -0.09}], "in_r²SCAN": {"bader_charge_without_and_with_the_hole_e": [0.09, -0.61], "range_of_the_like_atoms'_initial-state_shifts_from_this_one_eV": [0.0, 0.13], "correction_for_the_hole's_images_already_included_eV": 0.0}}, {"line": "Ta 4f7/2", "atom": "Ta4", "which_is": "surface Ta bonded to 10 Ta, and to Cl of the species", "atoms_like_it_with_itself": 2, "bond_lengths_ang": {"Ta": "2.79 to 3.48", "species Cl": [2.54]}, "height_over_the_clean_face's_outermost_heavy_atom_ang": 0.0, "binding_energy_eV": {"r²SCAN": 22.07, "RPBE": 22.04, "PBEsol": 22.04}, "shifts": [{"from": "the substrate's own line", "eV": {"r²SCAN": 0.51, "RPBE": 0.47, "PBEsol": 0.48}, "initial-state_part_in_r²SCAN_eV": 0.61, "final-state_part_in_r²SCAN_eV": -0.1}], "in_r²SCAN": {"bader_charge_without_and_with_the_hole_e": [0.07, -0.61], "correction_for_the_hole's_images_already_included_eV": 0.0}}], "agreement_of_the_functionals": {"shifts_whose_sign_they_agree_on": 4, "shifts_whose_sign_they_disagree_on": 0, "their_mean_span": "0.08 eV, or 8% of the shifts' mean size"}, "clean_face's_top_atoms'_binding_energies_in_r²SCAN_eV": ["Ta bonded to 10 Ta, 0.0 Å deep: 21.91", "Ta bonded to 14 Ta, 2.2 Å deep: 21.58"], "structure": {"about": "In Å, with z along the outward normal. The atoms with lines are numbered, and the rest of the species and the slab's nearest atoms follow.", "cell_ang": [[11.41, 0.0, 0.0], [-3.803, 10.757, 0.0], [0.0, 0.0, 19.0]], "atoms": ["Cl1 0.00 0.00 0.00", "Ta2 -1.66 1.17 -1.77", "Ta3 -2.64 3.83 -1.86", "Ta4 -0.76 -1.62 -1.80", "H -1.26 2.88 -0.76", "Ta 1.31 1.18 -1.81", "Ta -3.56 2.49 -4.09", "Ta -1.65 5.17 -4.08", "Ta -1.66 -2.90 -4.11", "Ta 0.24 -4.22 -1.85", "Ta -3.56 -1.53 -1.87", "Ta -0.70 2.48 -4.07", "Ta 0.25 -0.21 -4.03", "Ta -2.60 -0.20 -4.08", "Ta -4.50 1.16 -1.85", "Ta -5.49 3.85 -1.85", "Ta 0.23 3.82 -1.83", "Ta 2.20 -1.60 -1.84", "Ta -2.60 -4.22 -1.85", "Ta -4.51 5.18 -4.09", "Ta 1.20 -2.89 -4.08", "Ta -0.68 6.52 -1.85"]}, "run_times": ["the ground state of a slab in VASP, in PBEsol and then RPBE and then r²SCAN (66 atoms): 1,810 s on 16 vCPUs (AMD EPYC).", "a core hole of a slab in VASP, in PBEsol and then RPBE and then r²SCAN, 4 runs (66 atoms): 1,582 to 2,537 s each on 16 vCPUs (AMD EPYC)."]}